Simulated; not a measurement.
{"formula": "V4Mo5", "space_group": "C2/m", "property": "Bader charges", "method": {"name": "r²SCAN, with Bader's analysis of the density", "program": "our DFT code", "known_error": "In our tests on over 100 crystals, our DFT code's and VASP's mean charges of an element differed by 0.01 e in the median, and by about 0.3 e at most, in perchlorates, where our DFT code's match a calculation with all the electrons."}, "notes": ["Sites are numbered by element in the order of the structure's list, and are given only where an element's atoms differ by 0.05 e or more.", "A Bader charge is not an oxidation state: in a salt it's usually smaller, and in an alloy it also counts how the atoms share the space.", "Our own script averages the atoms' charges, and gives any maximum of the density on a bond between two like atoms of a non-metal or metalloid to those atoms.", "Electrons between the atoms, as in an electride, count as an atom's unless the density has a maximum there."], "structure": {"cell": {"a": 9.31, "b": 4.312, "c": 8.012, "beta": 125.81}, "sites": [["V", "4i", 0.3315, 0, 0.3356], ["V", "4i", 0.4416, 0, 0.7764], ["Mo", "2a", 0, 0, 0], ["Mo", "4i", 0.1106, 0, 0.4449], ["Mo", "4i", 0.2215, 0, 0.8893]], "relaxed_in": "r²SCAN", "starting_structure": "a calculated one from the Open Quantum Materials Database"}, "values": {"mean_charges_e": {"V": 0.63, "Mo": -0.5}, "charges_of_unlike_sites_e": {"Mo1": -0.49, "Mo2": -0.59, "Mo3": -0.41}, "mean_basin_volumes_Å3": {"V": 11.1, "Mo": 17.2}}, "ground_state": {"method": "r²SCAN", "program": "our DFT code", "energy_above_hull_meV_per_atom": 0, "magnetic_order": "none"}, "run_times": {"this_property": ["Our DFT code, r²SCAN single point with Bader charges (9 atoms, 768 k-points): 19 s on 16 vCPUs (AMD EPYC)."]}}